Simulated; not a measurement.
{"formula": "K5Ti2S6", "space_group": "C2/c", "property": "orbital make-up of the electronic states", "method": {"name": "r²SCAN+rVV10, with Löwdin's projections of the states", "program": "our DFT code", "known_error": "In our tests on 61 crystals, our DFT code and VASP agreed within 0.05 eV on a centre and 1 point on a share nine times in ten, but another choice of orbitals often changes a share by 10 to 60% of itself, and typically moves a centre by 0.1 eV, or by 0.3 for an early metal's d and 0.7 for a metal's p."}, "notes": ["Our DFT code projects the states on free atoms' orbitals, made orthogonal by Löwdin's method, and our own script averages over energy, so counts and shares are approximate.", "A shell's centre is the mean energy of the middle 80% of its filled states, over all its element's atoms, and its marks are the means around their 10% and 90% points. Its count includes its share of the bonds, so a formally empty shell has one too.", "Energies are from the valence-band top, and states are counted down to −17 eV. A shell may have gaps between its marks, so its centre is a mean and needn't be a level. Weight in a distant band can pull a mark far out, and the centre too.", "The shares of the highest filled and the lowest empty state are means over any states that are degenerate with them. Those within 0.3 eV can differ, since a flatter band nearby can outweigh that state.", "The rest of the states lies in shells that aren't named, such as most elements' outer s, or in no orbital, as between the atoms. Most metals' empty p shells aren't projected on, so their neighbours' counts and shares take in part of that weight.", "The remaining notes are on the crystal's structure and ground state.", "Without a U, the gap in r²SCAN+rVV10 of a compound with moments on an open d shell can be several times too narrow.", "r²SCAN+rVV10 can choose the wrong magnetic order, or give one to a crystal that really has none."], "caution": "The crystal's structure or ground state is in some doubt; see the notes after the results.", "values": {"filled_shells": {"K 3p": {"electrons_per_atom": 6.0, "centre_eV": -14.1, "lower_mark_eV": -14.3, "upper_mark_eV": -13.9}, "Ti 3d": {"electrons_per_atom": 2.7, "centre_eV": -2.7, "lower_mark_eV": null, "upper_mark_eV": -0.3}, "S 3p": {"electrons_per_atom": 5.0, "centre_eV": -2.66, "lower_mark_eV": -3.6, "upper_mark_eV": -1.7}}, "shares_within_0.3_eV_of_the_valence_band_top_percent": {"Ti 3d": 82, "S 3p": 9, "the rest": 8}, "shares_within_0.3_eV_of_the_conduction_band_bottom_percent": {"Ti 3d": 82, "S 3p": 8, "the rest": 10}, "shares_of_the_highest_filled_state_percent": {"Ti 3d": 82, "S 3p": 10, "the rest": 8}, "shares_of_the_lowest_empty_state_percent": {"Ti 3d": 83, "S 3p": 5, "the rest": 12}, "other_spins_edge_below_the_valence_band_top_eV": 1.4, "other_spins_edge_above_the_conduction_band_bottom_eV": 0.2, "top_and_bottom_have_opposite_spins": true}, "structure": {"cell": {"a": 12.422, "b": 7.809, "c": 16.488, "beta": 102.04}, "sites": [["K", "4e", 0, 0.1374, 0.25], ["K", "8f", 0.0547, 0.2392, 0.999], ["K", "8f", 0.1597, 0.393, 0.7268], ["Ti", "8f", 0.227, 0.3675, 0.4283], ["S", "8f", 0.0573, 0.4608, 0.3724], ["S", "8f", 0.1432, 0.038, 0.6391], ["S", "8f", 0.2229, 0.0659, 0.4303]], "relaxed_in": "r²SCAN+rVV10", "starting_structure": "a calculated one from the Alexandria database"}, "ground_state": {"method": "r²SCAN+rVV10", "program": "our DFT code", "energy_above_hull_meV_per_atom": 13, "magnetic_order": "ferromagnetic", "kind_of_order_is_decided_in_this_method": false}, "notes_on_the_results": {"notes": ["Part of Ti 3d lies far down, among the s bands, which pull its lower mark down to −6.5 eV, so that isn't given as a value.", "The highest energy at which K 3p holds most of the states is −13.97 eV, and the next band begins 0.90 eV above that.", "The remaining notes are on the crystal's structure and ground state.", "The magnetic order is undecided, since the lowest states are too close to rank with confidence."]}, "run_times": {"this_property": ["Our DFT code, r²SCAN+rVV10 single point with density of states (26 atoms, 48 k-points, 324-point k-mesh for the density of states, spin-polarised): 5.6 min on 16 vCPUs (Intel Xeon)."]}}